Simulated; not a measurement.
{"formula": "NaNpTe2O8", "space_group": "P-1", "property": "effective masses", "method": {"name": "r²SCAN without spin–orbit coupling or phonons, as the bare bands' conductivity masses, averaged over each edge's carriers at 300 K", "program": "The DFT code and BoltzTraP2 26.3.1"}, "notes": ["A carrier's mass is the harmonic mean over directions.", "The distance to the next band is the least at one k-point, among the states within 0.1 eV of the edge.", "A density-of-states mass gives the effective density of states at 300 K, and can lie under the conductivity mass where a band isn't parabolic.", "Values are capped at 50 mₑ. A heavier mass is only rough, and the interpolation's noise can make it far too light.", "In reality an actinide's 5f bands are much changed by spin–orbit coupling and by correlation, which are left out, so the figures for any edge that is made of them are only a rough guide.", "Coordinates of k are in the reciprocal axes of the conventional cell.", "The remaining notes are on the crystal's structure and ground state.", "Where empty 5f levels set the gap, that in r²SCAN can be far narrower than a hybrid functional's, and we haven't tested it against measurement."], "caution": "Some of these results are doubtful; see the notes after them.", "values": {"electron_mass_mₑ": "over 50", "electron_masses_by_direction_mₑ": {"along b": "over 50", "at 3° from a": "over 50", "normal to the ab plane": "over 50"}, "electron_density_of_states_mass_mₑ": 39, "effective_density_of_conduction_states_at_300_K_per_cm3": 6.2e+21, "conduction_bottom_at": "zone-boundary point k = (0.5, 0.5, 0.5)", "distance_to_the_next_conduction_band_eV": 0.33, "hole_mass_mₑ": 2.2, "hole_masses_by_direction_mₑ": {"at 21° from [101]": 1.1, "at 23° from the normal to the bc plane": 3.3, "at 13° from b": 5.3}, "hole_density_of_states_mass_mₑ": 3.8, "effective_density_of_valence_states_at_300_K_per_cm3": 1.8e+20, "valence_top_at": "zone-boundary point k = (0, 0.5, 0.5)", "distance_to_the_next_valence_band_eV": 0.49}, "structure": {"cell": {"a": 5.237, "b": 5.119, "c": 7.1, "alpha": 82.67, "beta": 86.62, "gamma": 86.58}, "sites": [["Na", "1a", 0, 0, 0], ["Np", "1b", 0, 0, 0.5], ["Te", "2i", 0.4715, 0.4621, 0.2263], ["O", "2i", 0.0784, 0.2174, 0.6669], ["O", "2i", 0.2346, 0.1984, 0.2472], ["O", "2i", 0.3072, 0.7577, 0.5806], ["O", "2i", 0.3053, 0.6563, 0.9692]], "relaxed_in": "r²SCAN", "starting_structure": "a calculated one from the Alexandria database"}, "ground_state": {"method": "r²SCAN", "program": "dft", "energy_above_hull_meV_per_atom": 82, "magnetic_order": "none"}, "notes_on_the_results": {"notes": ["Electrons, whose edge lies at the zone-boundary point k = (0.5, 0.5, 0.5): 270 mₑ along b, 620 at 3° from a and 2700 normal to the ab plane, with a harmonic mean of 520. Their density-of-states mass, with all bands and valleys, is 39.3 mₑ. At the edge's own wavevector, the next band lies 0.51 eV higher. Among the states within 0.1 eV of the edge, that vertical distance falls to about 0.33 eV.", "HSE06 puts the conduction bottom at zone-boundary point k = (0.5, 0.5, 0), so the electrons' masses may differ from these.", "The gap of these bands, 0.85 eV, is well under HSE06's with spin–orbit coupling, 2.04, so their edges may be other states than the real ones, or have other shapes."], "on_the_method": {"known_error": "We have no test on bands as narrow as its electrons', whose masses depend strongly on the functional, and whose real carriers often hop as small polarons."}}, "run_times": {"this_property": ["r²SCAN single point with band energies, 5 runs (12 atoms, 120 k-points): from 17 s (bands at 141 k-points) to 34 s (bands at 269 k-points) on 16 vCPUs (Intel Xeon), summing to 2.2 min.", "BoltzTraP2, band interpolation and Boltzmann transport (12 atoms, 4 bands, 672 irreducible k-points): 9 s on 4 vCPUs (Intel Xeon).", "Together these used 36 vCPU-minutes."]}}